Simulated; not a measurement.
{"material": "Fddd TiGe₂(111) on Pnma GeSe(100)", "family": "metals on semiconductors and insulators", "design": {"substrate": "GeSe", "film": "TiGe2", "fit": 1}, "method": "One abrupt interface between two stoichiometric slabs in vacuum, at 0 K, with the film strained to the substrate. Indices are on the axes of each space group's standard setting. Each crystal was relaxed beforehand in r²SCAN+rVV10 in VASP. The learned potential PET-MAD ranked its faces and endings, and with D3 chose the arrangement, and but for magnetic metals and some other magnets set the film's thinning and inner displacements and each slab's far face, which DFT holds as they are. r²SCAN+rVV10 in our DFT code (PAW, 480 eV, dipole correction) relaxed up to 6 Å on each side of the interface, and the same atoms of each slab alone, for up to three pairs of endings. The values are those of the pair with the highest work of separation less the cost of its two cuts, which is the potential's less what the bare slabs gain in DFT. Band edges are those of the unstrained bulk crystals in HSE06, plus any spin–orbit shift from r²SCAN in VASP, lined up by the atoms' potentials in each slab's middle, and followed to the interface along any field there.", "check_against_measurements": {"summary": "The barriers were compared with published measurements on 249 pairs, whatever face was measured and with a pair's two barriers related by its measured gap, and were 0.45 eV off for electrons and 0.53 for holes (root mean square), with the largest misses on wide gaps. Their differences between two substrates under one metal beat predicting none, though for electrons only narrowly without the gaps of over 5 eV, but those between two metals on one substrate didn't: they were 0.44 eV off against 0.38, though 70% of those measured at 0.2 eV or more had the right sign. The works were compared with those of 62 pairs, mostly from liquid drops on ceramics or glass and then raised by 28% (the median by which the solid metals' calculated surface energies exceed their liquids' measured surface tensions), and were 0.76 J/m² too high on average, most of all on nitrides, SiC and diamond, and their differences were worse than predicting none (1.04 against 0.54 J/m²). The dipole is unchecked. Where two metals' barriers were calculated to differ by 0.65 eV or more, the measured difference was typically a third of that, so a ranking of metals is the calculation's, and may not hold in real contacts. The 25 electron barriers that were calculated at 0.6 eV or less, with 1.5 eV or more for holes, were 0.5 eV too low on average. About a fifth of the library was added after this comparison: most of its magnets, ordered alloys and semimetals, every crystal of over 24 atoms, and those with Pr, Nd or a noble gas. Eleven electron barriers with those metals, seven of them Cr's, were then 0.77 eV off, or 0.43 without Cr on BN, which was 2.2 eV too low. Three more were stopped unfinished.", "properties": {"electron barrier": {"bar": "missed, with an error in a change of substrate of 0.63 eV, against a bar of 0.40 and 1.31 for predicting no change", "least_change_taken_as_resolved": "0.65 eV"}, "hole barrier": {"bar": "missed, with an error in a change of substrate of 0.80 eV, against a bar of 0.40 and 1.71 for predicting no change", "least_change_taken_as_resolved": "0.8 eV"}}, "failed": {"a barrier's change between two metals on one substrate": "an error of 0.44 eV, against a bar of 0.40 and 0.38 for predicting no change", "work of separation": "an error in a change of 1.04 J/m², against a bar of 0.45 and 0.54 for predicting no change"}}, "known_limit": "Against measurements of liquid metals on crystals with a gap, this method's works of separation did worse than predicting no change. They are those of ideal, clean faces, and can be many times the measured ones, above all on diamond, SiC and nitrides.", "warnings": ["Nothing tests how far the two crystals would react in time, or whether this interface could be grown. Other faces, endings or oxygen contents can give very different values."], "caution": "Some of these results are doubtful; see the notes after them.", "substrate": {"formula": "GeSe", "space_group": "Pnma", "lattice_lengths_A": [10.904, 3.785, 4.571], "face": "(100)", "cells_in_the_ending": 1, "outer_planes_before_relaxing": "GeSe, GeSe at 2.6 Å", "on_the_relaxed_bare_face": "each element's outermost atom lies at a depth of 0.0 Å for Ge and 0.2 Å for Se", "hse06_gap_eV": 1.33, "r2scan_rvv10_gap_without_spin_orbit_coupling_eV": 1.04, "spin_orbit_coupling_included": true, "bare_ionisation_energy_eV": 4.96, "bare_electron_affinity_eV": 3.63}, "film": {"formula": "TiGe2", "space_group": "Fddd", "lattice_lengths_A": [5.016, 8.589, 8.74], "face": "(111)", "cells_in_the_ending": 1, "outer_planes_before_relaxing": "Ge, Ge at 1.0 Å, Ti at 1.3 Å, Ti at 2.3 Å", "on_the_relaxed_bare_face": "each element's outermost atom lies at a depth of 0.0 Å for Ge and 1.2 Å for Ti", "note": "The lattice lengths are the unstrained crystal's, and the bare levels the strained film's.", "bare_work_function_eV": 4.43}, "fit": "3 cells of TiGe₂(111) on 4 of GeSe(100), with [2-1-1] along [010], in 69.2 Å² and 134 atoms; the film is strained by −0.4% and −4.5% in the plane and +1.8% along its normal", "values": {"electron_barrier_eV": 0.71, "hole_barrier_eV": 0.62, "work_of_separation_J_per_m2": 0.5, "shortest_distance_across_A": 2.71, "interface_dipole_eV": 0.09}, "standard_errors": {}, "definitions": {"electron_barrier_eV": "The substrate's conduction edge less the Fermi level.", "hole_barrier_eV": "The Fermi level less the substrate's valence edge.", "work_of_separation_J_per_m2": "The energy to part the interface into two relaxed slabs, with the film still strained.", "shortest_distance_across_A": "The shortest distance between an atom of the substrate and one of the film.", "interface_dipole_eV": "How far joining raises the film's levels against the substrate's, from where a common vacuum level puts them."}, "search": ["the learned potential PET-MAD, with D3's dispersion, relaxed 32 placings, and has a work of separation of 0.54 J/m² for this one", "GeSe ends, before relaxing and in one cell of its face, in GeSe, GeSe at 2.6 Å", "TiGe₂ ends, before relaxing and in one cell of its face, in Ge, Ge at 1.0 Å, Ti at 1.3 Å, Ti at 2.3 Å"], "other_endings": [], "bonding": "shortest distance across 2.71 Å (Ge–Ge, the film's atom first); contacts within 1.17 times their covalent radii and 0.7 Å of both atoms' shortest: Ge–Ge 1.4 per nm² at 2.71 Å", "structure": {"cell_A": [[-7.571, 0.0, 0.0], [-3.785, -9.142, 0.0], [0.0, 0.0, 51.84]], "symbols": "Ge Se Se Ge Ge Se Se Ge Ge Se Se Ge Ge Se Se Ge Ge Se Se Ge Ge Se Se Ge Ge Se Se Ge Ge Se Se Ge Ge Se Se Ge Ge Se Se Ge Ge Se Se Ge Ge Se Se Ge Ge Se Se Ge Ge Se Se Ge Ge Se Se Ge Ge Se Se Ge Ge Se Se Ge Ge Se Se Ge Ge Se Se Ge Ge Se Se Ge Ge Ge Ti Ti Ge Ge Ge Ge Ti Ti Ge Ge Ge Ge Ti Ti Ge Ge Ge Ge Ti Ti Ge Ge Ge Ge Ti Ti Ge Ge Ge Ge Ti Ti Ge Ge Ge Ge Ti Ti Ge Ge Ge Ge Ti Ti Ge Ge Ge Ge Ti Ti Ge Ge", "substrate_atoms": 80, "positions_from_the_learned_potential_A": [[-4.74, -1.75, 6.75], [-6.63, -0.03, 6.96], [-4.73, -2.31, 9.23], [-6.63, -4.02, 9.44], [-4.73, -0.53, 12.27], [-6.62, -2.23, 12.54], [-4.73, -4.52, 14.77], [-6.62, -2.82, 15.03], [-4.73, -1.75, 17.72], [-6.62, -0.05, 17.99], [-4.73, -2.34, 20.22], [-6.62, -4.04, 20.49], [-4.73, -0.53, 23.17], [-6.62, -2.23, 23.44], [-4.73, -4.52, 25.67], [-6.62, -2.82, 25.94], [-4.81, -1.75, 28.75], [-6.71, -0.06, 28.95], [-4.81, -2.32, 31.29], [-6.69, -4.0, 31.38], [-0.95, -1.75, 6.75], [-2.84, -0.03, 6.96], [-8.52, -2.31, 9.23], [-2.84, -4.02, 9.44], [-0.95, -0.53, 12.27], [-2.84, -2.23, 12.54], [-8.52, -4.52, 14.77], [-2.84, -2.82, 15.03], [-0.95, -1.75, 17.72], [-2.84, -0.05, 17.99], [-8.52, -2.34, 20.22], [-2.84, -4.04, 20.49], [-0.95, -0.53, 23.17], [-2.84, -2.23, 23.44], [-8.52, -4.52, 25.67], [-2.84, -2.82, 25.94], [-1.04, -1.75, 28.75], [-2.92, -0.04, 28.97], [-1.03, -2.34, 31.3], [-2.92, -4.07, 31.51], [-4.74, -6.32, 6.75], [-6.63, -4.61, 6.96], [-4.73, -6.88, 9.23], [-6.63, -8.59, 9.44], [-4.73, -5.1, 12.27], [-6.62, -6.81, 12.54], [-4.73, -9.09, 14.77], [-6.62, -7.39, 15.03], [-4.73, -6.33, 17.72], [-6.62, -4.62, 17.99], [-4.73, -6.91, 20.22], [-6.62, -8.61, 20.49], [-4.73, -5.1, 23.17], [-6.62, -6.81, 23.44], [-4.73, -9.09, 25.67], [-6.62, -7.39, 25.94], [-4.81, -6.32, 28.72], [-6.7, -4.6, 28.91], [-4.82, -6.84, 31.25], [-6.73, -8.53, 31.47], [-8.52, -6.32, 6.75], [-2.84, -4.61, 6.96], [-8.52, -6.88, 9.23], [-10.41, -8.59, 9.44], [-8.52, -5.1, 12.27], [-2.84, -6.81, 12.54], [-8.52, -9.09, 14.77], [-10.41, -7.39, 15.03], [-8.52, -6.33, 17.72], [-2.84, -4.62, 17.99], [-8.52, -6.91, 20.22], [-10.41, -8.61, 20.49], [-8.52, -5.1, 23.17], [-2.84, -6.81, 23.44], [-8.52, -9.09, 25.67], [-10.41, -7.39, 25.94], [-8.61, -6.31, 28.72], [-2.92, -4.61, 28.98], [-8.6, -6.82, 31.24], [-10.5, -8.56, 31.46], [-9.27, -5.0, 45.09], [-9.09, -7.51, 44.44], [-3.8, -6.41, 43.96], [-3.01, -3.26, 43.12], [-9.12, -5.35, 42.6], [-4.53, -5.23, 41.79], [-3.09, -7.35, 41.4], [-2.27, -4.23, 40.39], [-8.37, -6.3, 40.08], [-3.72, -6.25, 39.11], [-9.81, -8.31, 38.79], [-8.99, -5.2, 37.78], [-3.76, -4.31, 37.34], [-10.54, -7.19, 36.62], [-5.31, -6.25, 36.04], [-8.31, -6.15, 35.22], [-2.96, -4.95, 34.56], [-10.51, -7.49, 34.17], [-5.48, -8.05, 45.09], [-1.51, -1.41, 44.44], [-3.8, -0.31, 43.96], [-6.79, -6.3, 43.12], [-5.33, -8.39, 42.6], [-8.32, -8.27, 41.79], [-3.09, -1.26, 41.4], [-6.06, -7.27, 40.39], [-0.8, -0.21, 40.08], [-3.72, -0.16, 39.11], [-2.24, -2.22, 38.79], [-5.22, -8.25, 37.8], [-7.55, -7.33, 37.37], [-2.99, -1.1, 36.63], [-5.31, -0.16, 36.03], [-0.74, -0.06, 35.29], [-6.79, -8.07, 34.69], [-2.86, -1.4, 34.15], [-5.48, -1.96, 45.09], [-5.3, -4.46, 44.44], [-7.58, -3.36, 43.96], [-6.79, -0.21, 43.12], [-5.33, -2.3, 42.6], [-8.32, -2.18, 41.79], [-6.87, -4.3, 41.4], [-6.06, -1.18, 40.39], [-4.59, -3.25, 40.08], [-7.51, -3.21, 39.11], [-6.02, -5.26, 38.78], [-5.21, -2.17, 37.79], [-7.54, -1.24, 37.42], [-6.77, -4.15, 36.57], [-1.52, -3.19, 36.07], [-4.54, -3.11, 35.23], [-6.83, -2.02, 34.73], [-6.63, -4.52, 34.04]], "relaxed_positions_A": [[-4.74, -1.75, 6.75], [-6.63, -0.03, 6.96], [-4.73, -2.31, 9.23], [-6.63, -4.02, 9.44], [-4.73, -0.53, 12.27], [-6.62, -2.23, 12.54], [-4.73, -4.52, 14.77], [-6.62, -2.82, 15.03], [-4.73, -1.75, 17.72], [-6.62, -0.05, 17.99], [-4.73, -2.34, 20.22], [-6.62, -4.04, 20.49], [-4.73, -0.53, 23.17], [-6.62, -2.23, 23.44], [-4.73, -4.52, 25.67], [-6.62, -2.82, 25.94], [-4.8, -1.75, 28.68], [-6.7, -0.05, 28.92], [-4.8, -2.3, 31.21], [-6.69, -3.96, 31.37], [-0.95, -1.75, 6.75], [-2.84, -0.03, 6.96], [-8.52, -2.31, 9.23], [-2.84, -4.02, 9.44], [-0.95, -0.53, 12.27], [-2.84, -2.23, 12.54], [-8.52, -4.52, 14.77], [-2.84, -2.82, 15.03], [-0.95, -1.75, 17.72], [-2.84, -0.05, 17.99], [-8.52, -2.34, 20.22], [-2.84, -4.04, 20.49], [-0.95, -0.53, 23.17], [-2.84, -2.23, 23.44], [-8.52, -4.52, 25.67], [-2.84, -2.82, 25.94], [-1.03, -1.75, 28.75], [-2.91, -0.03, 28.94], [-1.03, -2.3, 31.29], [-2.93, -4.06, 31.49], [-4.74, -6.32, 6.75], [-6.63, -4.61, 6.96], [-4.73, -6.88, 9.23], [-6.63, -8.59, 9.44], [-4.73, -5.1, 12.27], [-6.62, -6.81, 12.54], [-4.73, -9.09, 14.77], [-6.62, -7.39, 15.03], [-4.73, -6.33, 17.72], [-6.62, -4.62, 17.99], [-4.73, -6.91, 20.22], [-6.62, -8.61, 20.49], [-4.73, -5.1, 23.17], [-6.62, -6.81, 23.44], [-4.73, -9.09, 25.67], [-6.62, -7.39, 25.94], [-4.79, -6.32, 28.71], [-6.7, -4.61, 28.91], [-4.82, -6.86, 31.23], [-6.73, -8.56, 31.44], [-8.52, -6.32, 6.75], [-2.84, -4.61, 6.96], [-8.52, -6.88, 9.23], [-10.41, -8.59, 9.44], [-8.52, -5.1, 12.27], [-2.84, -6.81, 12.54], [-8.52, -9.09, 14.77], [-10.41, -7.39, 15.03], [-8.52, -6.33, 17.72], [-2.84, -4.62, 17.99], [-8.52, -6.91, 20.22], [-10.41, -8.61, 20.49], [-8.52, -5.1, 23.17], [-2.84, -6.81, 23.44], [-8.52, -9.09, 25.67], [-10.41, -7.39, 25.94], [-8.61, -6.31, 28.69], [-2.91, -4.61, 28.96], [-8.6, -6.83, 31.2], [-10.49, -8.57, 31.45], [-9.22, -5.02, 45.11], [-9.04, -7.52, 44.47], [-3.75, -6.42, 43.98], [-2.96, -3.27, 43.14], [-9.08, -5.36, 42.62], [-4.49, -5.24, 41.81], [-3.04, -7.37, 41.42], [-2.23, -4.24, 40.41], [-8.33, -6.32, 40.1], [-3.68, -6.24, 39.13], [-9.79, -8.32, 38.81], [-8.98, -5.21, 37.8], [-3.72, -4.28, 37.37], [-10.51, -7.2, 36.62], [-5.27, -6.26, 36.03], [-8.3, -6.13, 35.23], [-3.0, -4.98, 34.61], [-10.49, -7.49, 34.16], [-5.44, -8.07, 45.11], [-1.47, -1.43, 44.47], [-3.75, -0.33, 43.98], [-6.75, -6.32, 43.14], [-5.29, -8.41, 42.62], [-8.28, -8.29, 41.81], [-3.04, -1.27, 41.42], [-6.01, -7.29, 40.41], [-0.76, -0.22, 40.1], [-3.68, -0.14, 39.14], [-2.22, -2.23, 38.81], [-5.21, -8.25, 37.8], [-7.51, -7.32, 37.38], [-2.94, -1.11, 36.6], [-5.27, -0.16, 36.05], [-0.74, -0.06, 35.29], [-6.8, -8.07, 34.68], [-2.87, -1.41, 34.12], [-5.44, -1.98, 45.11], [-5.26, -4.48, 44.47], [-7.54, -3.38, 43.98], [-6.75, -0.23, 43.14], [-5.29, -2.32, 42.62], [-8.28, -2.2, 41.81], [-6.83, -4.32, 41.42], [-6.01, -1.2, 40.41], [-4.54, -3.27, 40.1], [-7.47, -3.2, 39.14], [-6.0, -5.27, 38.79], [-5.2, -2.17, 37.8], [-7.51, -1.23, 37.42], [-6.73, -4.15, 36.57], [-1.48, -3.21, 36.06], [-4.52, -3.09, 35.24], [-6.82, -2.01, 34.72], [-6.68, -4.49, 34.03]], "largest_force_eV_per_A": 0.011}, "notes_on_the_results": {"warnings": ["The calculated cell of GeSe differs in shape from its measured one by over 5%, so the fit and the strains may not be the real crystal's."]}, "run_times": ["structure search with the learned potential PET-MAD and D3 (134 atoms): 244 s on 16 vCPUs (AMD EPYC).", "r²SCAN+rVV10 potentials and edges of a bulk crystal in our DFT code (8 atoms): 7 s on 16 vCPUs (AMD EPYC).", "HSE06 band edges of a bulk crystal in our DFT code (8 atoms): 10 s on 16 vCPUs (AMD EPYC).", "r²SCAN+rVV10 relaxation of a slab in our DFT code, 3 runs (54 to 134 atoms): 65 to 446 s each on 16 vCPUs (AMD EPYC).", "r²SCAN+rVV10 single point of a slab in our DFT code (134 atoms): 284 s on 60 vCPUs (AMD EPYC).", "r²SCAN+rVV10 single point of a slab in our DFT code, 2 runs (54 to 80 atoms): 63 to 238 s each on 16 vCPUs (Intel Xeon)."]}